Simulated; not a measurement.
{"material": "SnSe₂ on MoSi₂N₄", "family": "stacked monolayers of unlike semiconductors", "design": {"first": "MoSi2N4", "second": "SnSe2"}, "what": "The band offsets of one monolayer on another. The barrier for an electron is the second sheet's conduction edge less the first's, and for a hole the first's valence edge less the second's. Where a sheet's two faces are of different elements, the one named last faces the other sheet. A polar sheet's free structure may be given either way up. No sheet's stability was tested. Structures are Cartesian, in Å.", "method": "Each free sheet is relaxed in r²SCAN+rVV10 within its structure type, after a rough relaxation in PBEsol. Its band edges against the vacuum are HSE06's, with r²SCAN's shift by spin–orbit coupling. A slightly strained common cell, relaxed in r²SCAN+rVV10, adds the dipole that joining makes. It stands for a twisted or incommensurate stack, on which the spacing and binding depend. The sheets' mixing of states and screening of each other are left out, as are excitons, and an alloy is one ordered cell. All is in VASP, without spin polarisation.", "check_against_measurements": {"summary": "No barrier for electrons was scored against a measurement in this family. Five between dichalcogenides of Mo, W or Pt were missed by 0.07 eV on average (Baranowski 2017, Li 2021, Catanzaro 2023, Zhao 2024, Zhang 2025). The one that was found for another sheet, from MoS₂ into BN, is converted from two measurements for holes that disagree (Xing 2020, Huberich 2026), and the calculation is 1.3 eV under their mean. The barrier for holes failed its check, mostly through doubtful measurements that it missed by up to 2.8 eV, as from WSe₂ into SnS₂ (Zribi 2019). It was 0.4 to 0.5 eV too small into BN from three dichalcogenides (Ulstrup 2019, Sushko 2020, Magorrian 2022), and 0.4 too large from MoSe₂ into PbI₂ (Xiao 2020). From WS₂ into GaS it is 0.97 eV, against 0.58 for stoichiometric GaS and 0.92 for a sulphur-poor film (Lu 2021). The least change below is a guess from those misses. No binding energy was checked.", "properties": {"barrier for electrons": {"bar": "unchecked", "least_change_taken_as_resolved": "0.6 eV"}}, "failed": {"barrier for holes": "an error in a change of 1.12 eV, against a bar of 0.35 and 1.07 for predicting no change, mostly through three doubtful measurements among nine"}}, "caution": "Some of these results are doubtful; see the notes after them.", "first": {"name": "MoSi2N4", "formula": "MoSi2N4", "structure_type": "seven planes, like MoSi₂N₄", "edges_against_the_facing_vacuum_eV": {"r2SCAN": {"valence": -5.444, "conduction": -3.516}, "HSE06": {"valence": -5.892, "conduction": -3.493}, "HSE06_with_spin_orbit_shift": {"valence": -5.893, "conduction": -3.497}}, "edges_in_this_cell's_zone": ["Γ", "K"], "gap_eV": 2.396, "least_direct_gap_eV": 2.538, "vacuum_rise_from_far_to_facing_side_eV": -0.0, "before_relaxing": {"symbols": ["N", "Si", "N", "Mo", "N", "Si", "N"], "cell": [[2.9484, 0.0, 0.0], [-1.4742, 2.553389, 0.0], [0.0, 0.0, 21.283563]], "positions": [[1.4742, 0.85113, 7.0], [0.0, 1.70226, 7.643982], [0.0, 1.70226, 9.463982], [0.0, 0.0, 10.641782], [0.0, 1.70226, 11.819581], [0.0, 1.70226, 13.639581], [1.4742, 0.85113, 14.283563]]}, "relaxed": {"symbols": ["N", "Si", "N", "Mo", "N", "Si", "N"], "cell": [[2.891217, 0.0, 0.0], [-1.445609, 2.503867, 0.0], [0.0, 0.0, 20.957404]], "positions": [[1.445609, 0.834622, 7.0], [0.0, 1.669245, 7.495911], [0.0, 1.669245, 9.231317], [0.0, -0.0, 10.478702], [0.0, 1.669245, 11.726088], [0.0, 1.669245, 13.461494], [1.445609, 0.834622, 13.957404]]}}, "second": {"name": "SnSe2", "formula": "SnSe2", "structure_type": "octahedra, like CdI₂", "edges_against_the_facing_vacuum_eV": {"r2SCAN": {"valence": -6.34, "conduction": -5.214}, "HSE06": {"valence": -6.574, "conduction": -5.08}, "HSE06_with_spin_orbit_shift": {"valence": -6.52, "conduction": -5.068}}, "edges_in_this_cell's_zone": ["Γ", "M"], "gap_eV": 1.452, "least_direct_gap_eV": 1.83, "vacuum_rise_from_far_to_facing_side_eV": -0.0, "before_relaxing": {"symbols": ["Se", "Sn", "Se"], "cell": [[3.7037, 0.0, 0.0], [-1.85185, 3.207498, 0.0], [0.0, 0.0, 16.922763]], "positions": [[-0.0, 2.138332, 7.0], [0.0, 0.0, 8.461381], [1.85185, 1.069166, 9.922763]]}, "relaxed": {"symbols": ["Se", "Sn", "Se"], "cell": [[3.819432, 0.0, 0.0], [-1.909716, 3.307725, 0.0], [0.0, 0.0, 17.158352]], "positions": [[-0.0, 2.20515, 7.0], [-0.0, 0.0, 8.579176], [1.909716, 1.102575, 10.158352]]}}, "alignment": "type II, with electrons in SnSe₂ and holes in MoSi₂N₄, 0.95 eV apart", "barriers_from_first_into_second_eV": {"electron": -1.45, "hole": 0.506}, "stack": {"principal_strains": [[-0.0007, -0.0007], [0.0007, 0.0007]], "spacing_A": 3.434, "rigid_binding_meV_per_A2": 15.9, "rise_of_second_sheet_by_the_dipole_eV": 0.121, "before_relaxing": {"symbols": ["N", "Si", "N", "Mo", "N", "Si", "N", "N", "Si", "N", "Mo", "N", "Si", "N", "N", "Si", "N", "Mo", "N", "Si", "N", "N", "Si", "N", "Mo", "N", "Si", "N", "N", "Si", "N", "Mo", "N", "Si", "N", "N", "Si", "N", "Mo", "N", "Si", "N", "N", "Si", "N", "Mo", "N", "Si", "N", "Se", "Sn", "Se", "Se", "Sn", "Se", "Se", "Sn", "Se", "Se", "Sn", "Se"], "cell": [[7.644154, 0.0, 0.0], [-3.822076, 6.620032, 0.0], [0.0, 0.0, 27.247756]], "positions": [[3.822077, 2.206678, 7.0], [3.276065, 0.63048, 7.495911], [3.276065, 0.63048, 9.231317], [4.914099, 0.945719, 10.478702], [3.276065, 0.63048, 11.726088], [3.276065, 0.63048, 13.461494], [3.822077, 2.206678, 13.957404], [3.276066, 5.043835, 7.0], [2.730055, 3.467636, 7.495911], [2.730055, 3.467636, 9.231317], [4.368088, 3.782875, 10.478702], [2.730055, 3.467636, 11.726088], [2.730055, 3.467636, 13.461494], [3.276066, 5.043835, 13.957404], [1.092022, 3.152397, 7.0], [0.546011, 1.576198, 7.495911], [0.546011, 1.576198, 9.231317], [2.184044, 1.891438, 10.478702], [0.546011, 1.576198, 11.726088], [0.546011, 1.576198, 13.461494], [1.092022, 3.152397, 13.957404], [6.552132, 1.260959, 7.0], [2.184044, 6.304793, 7.495911], [2.184044, 6.304793, 9.231317], [0.0, 0.0, 10.478702], [2.184044, 6.304793, 11.726088], [2.184044, 6.304793, 13.461494], [6.552132, 1.260959, 13.957404], [0.546012, 5.989553, 7.0], [-0.0, 4.413355, 7.495911], [-0.0, 4.413355, 9.231317], [1.638033, 4.728594, 10.478702], [-0.0, 4.413355, 11.726088], [-0.0, 4.413355, 13.461494], [0.546012, 5.989553, 13.957404], [-1.638032, 4.098116, 7.0], [5.46011, 2.521917, 7.495911], [5.46011, 2.521917, 9.231317], [-0.546011, 2.837157, 10.478702], [5.46011, 2.521917, 11.726088], [5.46011, 2.521917, 13.461494], [-1.638032, 4.098116, 13.957404], [1.638033, 0.31524, 7.0], [-2.730055, 5.359074, 7.495911], [-2.730055, 5.359074, 9.231317], [-1.092021, 5.674313, 10.478702], [-2.730055, 5.359074, 11.726088], [-2.730055, 5.359074, 13.461494], [1.638033, 0.31524, 13.957404], [0.31, 2.376677, 20.247756], [-1.601038, 3.480016, 18.66858], [6.043115, 1.273339, 17.089404], [4.132077, 2.376677, 20.247756], [2.221039, 3.480016, 18.66858], [2.221038, 1.273339, 17.089404], [-1.601038, 5.686693, 20.247756], [0.31, 0.17, 18.66858], [4.132077, 4.583355, 17.089404], [2.221039, 5.686693, 20.247756], [4.132077, 0.17, 18.66858], [0.31, 4.583355, 17.089404]]}, "relaxed": {"symbols": ["N", "Si", "N", "Mo", "N", "Si", "N", "N", "Si", "N", "Mo", "N", "Si", "N", "N", "Si", "N", "Mo", "N", "Si", "N", "N", "Si", "N", "Mo", "N", "Si", "N", "N", "Si", "N", "Mo", "N", "Si", "N", "N", "Si", "N", "Mo", "N", "Si", "N", "N", "Si", "N", "Mo", "N", "Si", "N", "Se", "Sn", "Se", "Se", "Sn", "Se", "Se", "Sn", "Se", "Se", "Sn", "Se"], "cell": [[7.644154, 0.0, 0.0], [-3.822076, 6.620032, 0.0], [0.0, 0.0, 27.549758]], "positions": [[3.822045, 2.206634, 7.000662], [3.276076, 0.630331, 7.496706], [3.276285, 0.630243, 9.231554], [4.914117, 0.945746, 10.479331], [3.276124, 0.630445, 11.727492], [3.275989, 0.630393, 13.462628], [3.822441, 2.206927, 13.958502], [3.27586, 5.044024, 7.000121], [2.729896, 3.467654, 7.496704], [2.729734, 3.467526, 9.23154], [4.368012, 3.782871, 10.479304], [2.729871, 3.467513, 11.727402], [2.729792, 3.467754, 13.462388], [3.274755, 5.044482, 13.955562], [1.092057, 3.15227, 7.000007], [0.546213, 1.57609, 7.496147], [0.546004, 1.576163, 9.23157], [2.184053, 1.891391, 10.479275], [0.546372, 1.576057, 11.72704], [0.54605, 1.575957, 13.461809], [1.092202, 3.151593, 13.958041], [6.55238, 1.260944, 7.000156], [2.183996, 6.305027, 7.496146], [2.184021, 6.304805, 9.231571], [-2.2e-05, 1e-06, 10.479493], [2.183991, 6.305007, 11.726944], [2.184072, 6.305081, 13.461648], [6.553159, 1.260824, 13.953396], [0.546011, 5.989621, 7.000053], [-1.8e-05, 4.413342, 7.495812], [-5.4e-05, 4.413338, 9.231618], [1.63796, 4.72861, 10.479454], [1.9e-05, 4.413401, 11.728227], [0.000157, 4.413452, 13.463855], [0.546372, 5.990696, 13.957551], [-1.638172, 4.098055, 7.0], [5.460184, 2.522007, 7.496708], [5.460161, 2.522203, 9.23157], [-0.545977, 2.837198, 10.479486], [5.460088, 2.522203, 11.727257], [5.460491, 2.521977, 13.46226], [-1.638103, 4.097913, 13.958586], [1.637878, 0.314943, 7.000141], [-2.730277, 5.358917, 7.496148], [-2.730094, 5.359042, 9.231585], [-1.092021, 5.674254, 10.479518], [-2.730317, 5.358867, 11.727371], [-2.730406, 5.35895, 13.462481], [1.637217, 0.314218, 13.956229], [0.309855, 2.376505, 20.549217], [-1.601444, 3.480334, 18.970711], [6.041869, 1.273062, 17.391945], [4.131919, 2.376805, 20.549758], [2.221127, 3.479578, 18.970819], [2.221408, 1.274636, 17.390734], [-1.600871, 5.686922, 20.549259], [0.310244, 0.170063, 18.970864], [4.133892, 4.582786, 17.391042], [2.221087, 5.686345, 20.549093], [4.132409, 0.170403, 18.970776], [0.310015, 4.583225, 17.390654]]}}, "notes_on_the_results": {"warnings": ["One barrier is too near zero for this method to settle the type of alignment."]}, "run_times": ["r²SCAN+rVV10 relaxation of a free sheet in VASP, on 11×11 k-points (7 atoms): 274 s on 16 vCPUs (AMD EPYC).", "r²SCAN and HSE06 bands of a free sheet in VASP, on 18×18 k-points (7 atoms): 652 s on 16 vCPUs (AMD EPYC).", "r²SCAN bands of a free sheet with spin–orbit coupling in VASP, on 36×36 k-points (7 atoms): 865 s on 16 vCPUs (AMD EPYC).", "r²SCAN+rVV10 relaxation of a free sheet in VASP, on 8×8 k-points (3 atoms): 211 s on 16 vCPUs (AMD EPYC).", "r²SCAN and HSE06 bands of a free sheet in VASP, on 12×12 k-points (3 atoms): 139 s on 16 vCPUs (Intel Xeon).", "r²SCAN bands of a free sheet with spin–orbit coupling in VASP, on 24×24 k-points (3 atoms): 206 s on 16 vCPUs (AMD EPYC).", "r²SCAN+rVV10 search for the stack's spacing in VASP, on 3×3 k-points (61 atoms): 4,269 s on 16 vCPUs (Intel Xeon).", "r²SCAN+rVV10 relaxation of the stack in VASP, on 3×3 k-points (61 atoms): 759 s on 16 vCPUs (AMD EPYC).", "r²SCAN+rVV10 energy and dipole of the stack in VASP, on 3×3 k-points (61 atoms): 626 s on 16 vCPUs (AMD EPYC).", "r²SCAN+rVV10 energy and dipole of the stack's lower sheet in VASP, on 3×3 k-points (49 atoms): 484 s on 16 vCPUs (Intel Xeon).", "r²SCAN+rVV10 energy and dipole of the stack's upper sheet in VASP, on 3×3 k-points (12 atoms): 172 s on 16 vCPUs (AMD EPYC)."]}